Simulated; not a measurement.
{"formula": "Zr5Zn2", "space_group": "C2/c", "property": "orbital make-up of the electronic states", "method": {"name": "r²SCAN, with Löwdin's projections of the states", "program": "our DFT code", "known_error": "In our tests on 61 crystals, our DFT code and VASP agreed within 0.05 eV on a centre and 1 point on a share nine times in ten, but another choice of orbitals often changes a share by 10 to 60% of itself, and typically moves a centre by 0.1 eV, or by 0.3 for an early metal's d and 0.7 for a metal's p."}, "notes": ["Our DFT code projects the states on free atoms' orbitals, made orthogonal by Löwdin's method, and our own script averages over energy, so counts and shares are approximate.", "A shell's centre is the mean energy of the middle 80% of its filled states, over all its element's atoms, and its marks are the means around their 10% and 90% points. Its count includes its share of the bonds, so a formally empty shell has one too.", "In our tests against measurement (in arXiv:1505.05245 and arXiv:2007.11150), r²SCAN put the d states of Zn and Cd 1.6 to 3.2 eV too high.", "Energies are from the Fermi level, and states are counted down to −17 eV. A shell may have gaps between its marks, so its centre is a mean and needn't be a level. Weight in a distant band can pull a mark far out, and the centre too.", "Densities of states are of both spins, and are converged to about 5%, except beside narrow peaks and in dips. Those at the Fermi level are averaged over about 0.1 eV, so beside a steep edge they take in its tail.", "The rest of the states lies in shells that aren't named, such as most elements' outer s, or in no orbital, as between the atoms. Most metals' empty p shells aren't projected on, so their neighbours' counts and shares take in part of that weight."], "values": {"filled_shells": {"Zr 4d": {"electrons_per_atom": 3.3, "centre_eV": -1.52, "lower_mark_eV": -3.6, "upper_mark_eV": -0.4}, "Zn 3d": {"electrons_per_atom": 9.9, "centre_eV": -7.17, "lower_mark_eV": -7.3, "upper_mark_eV": -7.1}}, "states_at_the_fermi_level_per_eV_per_atom": 0.66, "mean_states_per_eV_per_atom_in_ranges_from_the_fermi_level": {"−1.5 to 0 eV": 1.0, "−0.3 to 0 eV": 0.7, "0 to 0.3 eV": 0.85, "0 to 1.5 eV": 0.95}, "shares_at_the_fermi_level_percent": {"Zr 4d": 84, "Zn 3d": 1, "the rest": 15}, "states_at_the_fermi_level_per_eV_per_atom_of_its_element": {"Zr 4d": 0.78, "Zn 3d": 0.014}}, "structure": {"cell": {"a": 13.962, "b": 5.226, "c": 7.926, "beta": 96.66}, "sites": [["Zr", "4e", 0, 0.2248, 0.25], ["Zr", "8f", 0.1273, 0.2095, 0.9575], ["Zr", "8f", 0.2293, 0.3487, 0.315], ["Zn", "8f", 0.0766, 0.312, 0.5995]], "relaxed_in": "r²SCAN", "starting_structure": "a calculated one from the Alexandria database"}, "ground_state": {"method": "r²SCAN", "program": "our DFT code", "energy_above_hull_meV_per_atom": 55, "magnetic_order": "none"}, "notes_on_the_results": {"notes": ["Within 1.5 eV of the Fermi level the density of states, per eV and atom and averaged over about 0.1 eV, is highest (1.28) at −0.90 eV. It stays above half of that from −2.38 to −0.12 eV, which reaches beyond those 1.5 eV. Within 1.5 eV of the Fermi level it is lowest (0.61) at −0.05 eV."]}, "run_times": {"this_property": ["Our DFT code, r²SCAN single point with density of states (14 atoms, 245 k-points, 1,764-point k-mesh for the density of states): 85 s on 16 vCPUs (AMD EPYC)."]}}